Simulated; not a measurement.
{"formula": "CdCr2O4", "space_group": "Fd-3m", "property": "relaxed structure and ground state", "method": {"name": "LAK", "program": "VASP 6.6.1", "in_general": "The crystal is relaxed with density functional theory in VASP, a plane-wave PAW code, using LAK, a meta-GGA functional, with spin. DFT starts from a learned potential's guess (PET-MAD or PET-OMat) where that lies near the starting structure, and from the starting structure too where the guess goes far. A few collinear magnetic orders are tried wherever a moment survives, and the relaxation keeps the starting symmetry unless such an order lowers it. All this is at 0 K, for perfectly ordered crystals, without zero-point energy, spin–orbit coupling, a Hubbard U or long-range dispersion forces. VASP gives the energies, forces and stresses, and our own optimiser moves the atoms and the cell, with the stress corrected for the finite cutoff."}, "values": {"volume_Å3_per_atom": 11.77, "density_g_per_cm3": 5.65, "formation_energy_eV_per_atom": -2.253, "band_gap_eV": 2.43, "least_direct_gap_eV": 2.55, "magnetic_order": "ferromagnetic", "net_spin_moment_μB_per_formula_unit": 6.0, "largest_atomic_spin_moment_μB": 2.51}, "structure": {"origin_choice": 2, "cell": {"a": 8.704}, "sites": [["Cd", "8a", 0.125, 0.125, 0.125], ["Cr", "16d", 0.5, 0.5, 0.5], ["O", "32e", 0.2688, 0.2688, 0.2688]], "relaxed_in": "LAK", "starting_structure": "a measured one from the Crystallography Open Database", "before_relaxation": {"space_group": "Fd-3m", "origin_choice": 2, "cell": {"a": 8.596}, "sites": [["Cd", "8a", 0.125, 0.125, 0.125], ["Cr", "16d", 0.5, 0.5, 0.5], ["O", "32e", 0.2646, 0.2646, 0.2646]]}}, "measured": ["Measured at an unlisted temperature: a = 8.596 Å (Raccah et al., Journal of Applied Physics, 1966; COD 9012052). The relaxed volume is 3.8% larger. In the measured cell, the relaxed fractional coordinates put every atom within 0.07 Å of its measured place. One Cd atom's 4 nearest O in the measured crystal lie at a mean of 2.08 Å, and in the relaxed one the same atoms lie at a mean of 2.17 Å. Either the calculation or the measurement may be at fault, since published coordinates are often much less sure than the cell."], "notes_on_the_results": {"notes": ["Relaxed CdCr₂O₄: space group Fd-3m, 14 atoms in the primitive cell, 11.77 Å³ per atom, 5.65 g/cm³", "Neighbours: Cd has 4 O at 2.17 Å [CdO₄ tetrahedron]. Cr has 6 O at 2.03 Å [CrO₆ octahedron, angles 80 to 100°]. O has 3 Cr at 2.03 Å and 1 Cd at 2.17 Å. The shortest Cr–Cr distance is 3.08 Å, Cd–Cr 3.61 Å and Cd–Cd 3.77 Å.", "Formation energy: −2.253 eV per atom, from hcp Cd (space group P6_3/mmc), antiferromagnetic bcc Cr (space group Im-3m) and O₂ molecules.", "Magnetism: ferromagnetic, with a net moment of 6.00 μB per formula unit (μ₀M = 0.848 T). The moments within atomic spheres, whose radii are about 0.4 of each atom's shortest bond and so grow with it, are Cr 2.51 μB.", "This is the lowest state found from seven collinear starts. On the structure relaxed from parallel spins, rougher runs with fewer k-points give the states these energies in meV per Cr, by the share of Cr–Cr pairs that are opposed: 1/3 at 3.08 Å and 2/3 at 6.15 Å, −0.1; parallel, 0; half at 3.08 Å and 2/3 at 6.15 Å, +1.3; 2/3 at 3.08 Å and 2/3 at 6.15 Å, +2.7. With each relaxed and with the full k-points, the best other state lies 4.3 meV per Cr higher. The list leaves out further states, from +5.5 up.", "Band gap (LAK): 2.43 eV, from the top of the valence bands at a point near k = (1, 0.21, 0.21) in the majority spin to the bottom of the conduction bands at Γ in the other. The least direct gap within one spin is 2.55 eV, at a point near k = (0.95, 0, 0). Here k is in the reciprocal axes of the conventional cell."]}, "run_times": {"this_calculation": ["VASP, LAK single point, 11 runs: from 70 s (14 atoms, 3×3×3 k-mesh, light settings) to 17 min (28 atoms, 16 k-points, spin-polarised, light settings) on 4 vCPUs (Intel Xeon), summing to 68 min.", "VASP, LAK single point, 3 runs (28 atoms, 64 k-points, spin-polarised): 15 to 39 min each on 16 vCPUs (AMD EPYC), summing to 91 min.", "The learned potential PET-OMat, finite-difference Hessian to precondition DFT's relaxation, 2 runs: 11 s (14 atoms) and 11 s (28 atoms) on 4 vCPUs (Intel Xeon).", "VASP, LAK relaxation (14 atoms, 3×3×3 k-mesh, spin-polarised, 3 steps): 7.1 min on 4 vCPUs (Intel Xeon).", "VASP, LAK relaxation, 2 runs (28 atoms, 3×3×3 k-mesh, spin-polarised, 4 steps): 20 to 55 min each on 16 vCPUs (AMD EPYC).", "VASP, LAK single point with band energies (14 atoms, 128 k-points, bands at 68 k-points, spin-polarised): 30 min on 4 vCPUs (AMD EPYC).", "Together these used 52 vCPU-hours."]}}